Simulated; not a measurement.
{"formula": "YNi3Cu9", "space_group": "C2/m", "property": "relaxed structure and formation energy", "method": {"name": "r²SCAN", "program": "dft", "known_error": "On alloys and other crystals with few anions or none in our tests, it missed measured formation enthalpies by 0.05 eV per atom and volumes by 1.5% on average. Its competing phases and elements may have used any of our builds. Put on one zero, their energies agreed within 0.13 meV per atom in nine of ten, but about one magnetic run in fifty ended in another state."}, "notes": ["A learned potential took the relaxation's first steps, and DFT finished it. No distortion of lower symmetry was looked for, except any that an order of spins or orbitals brings, so the crystal may be unstable against one.", "The hull is built from a list of measured and predicted phases of these elements, in the same method. Most of those were relaxed by a learned potential and then loosely by DFT, which in a few left the potential's cell as it was.", "In our tests the cohesive energies of 22 transition metals missed by 0.4 eV per atom on average, and a compound carries its elements' errors in proportion.", "The states at the Fermi level are averaged over about 0.1 eV.", "A label such as Ni1 counts that element's sites, in the structure's order.", "The formation energy is relative to hcp Y (ferromagnetic in r²SCAN, unlike the real metal; the moments lower that metal by about 40 meV per Y atom), ferromagnetic fcc Ni and fcc Cu.", "Our list of phases has no other structure of this formula, so none was compared."], "structure": {"cell": {"a": 4.768, "b": 11.694, "c": 6.288, "beta": 111.27}, "sites": [["Y", "2a", 0, 0, 0], ["Ni", "2c", 0, 0, 0.5], ["Ni", "4e", 0.25, 0.25, 0], ["Cu", "2d", 0, 0.5, 0.5], ["Cu", "8j", 0.1112, 0.3879, 0.2229], ["Cu", "8j", 0.1648, 0.1776, 0.3511]], "relaxed_in": "r²SCAN", "before_relaxation": {"source": "a calculated one from the Alexandria database", "space_group": "C2/m", "cell": {"a": 4.834, "b": 11.838, "c": 6.366, "beta": 111.47}, "sites": [["Y", "2a", 0, 0, 0], ["Ni", "2c", 0, 0, 0.5], ["Ni", "4e", 0.25, 0.25, 0], ["Cu", "2d", 0, 0.5, 0.5], ["Cu", "8j", 0.1111, 0.3883, 0.2217], ["Cu", "8j", 0.1656, 0.1771, 0.3501]]}}, "values": {"formation_energy_eV_per_atom": -0.089, "energy_above_hull_meV_per_atom": 30, "cohesive_energy_eV_per_atom": 4.18, "band_gap_eV": 0.0, "states_at_fermi_level_per_eV_per_atom": 0.45, "unenhanced_sommerfeld_coefficient_mJ_per_K2_per_mol_of_atoms": 1.06, "density_g_per_cm3": 8.51, "volume_Å3_per_atom": 12.57, "magnetic_order": "none", "dimensions_of_bonding": 3, "is_polar": false, "nearest_neighbours_Å": {"Ni–Cu": 2.38, "Cu–Cu": 2.39, "Y–Cu": 2.92}, "neighbours": {"Y": "14 Cu at 2.92 to 3.18 Å and 6 Ni (2 at 3.14 and 4 at 3.16 Å)", "Ni1": "10 Cu (2 at 2.38, 4 at 2.42 and 4 at 2.52 Å) and 2 Y at 3.14 Å [icosahedron]", "Ni2": "8 Cu at 2.38 to 2.53 Å, 2 Ni at 2.38 Å and 2 Y at 3.16 Å [icosahedron]", "Cu1": "2 Ni at 2.38 Å, 8 Cu (4 at 2.39 and 4 at 2.58 Å) and 2 Y at 3.18 Å [icosahedron]", "Cu2": "3 Ni (1 at 2.38, 1 at 2.40 and 1 at 2.42 Å), 7 Cu at 2.39 to 2.65 Å and 2 Y at 3.00 and 3.04 Å [distorted icosahedron]", "Cu3": "9 Cu at 2.44 to 2.92 Å, 3 Ni (2 at 2.52 and 1 at 2.53 Å) and 1 Y at 2.92 Å"}, "lowest_mixture_of_other_formulas": [{"formula": "Cu", "share_of_atoms": 0.538}, {"formula": "YNi2Cu3", "space_group": "P6/mmm", "share_of_atoms": 0.308, "formation_energy_eV_per_atom": -0.243, "structure_is_by_analogy": true}, {"formula": "YNi5", "space_group": "P6/mmm", "share_of_atoms": 0.154, "formation_energy_eV_per_atom": -0.292, "structure_is_from": "the Materials Project"}], "energy_above_that_mixture_meV_per_atom": 30}, "notes_on_the_results": {"notes": ["The relaxed crystal is itself among the listed phases, one from Alexandria.", "No lower state came from starting with parallel or opposed spins."]}, "run_times": {"relaxation_and_ground_state": ["The learned potential PET-OMat, first guess at the structure, which DFT may not use (13 atoms): 8 s on 4 vCPUs (AMD EPYC).", "r²SCAN single point, 3 runs (13 atoms): from 14 s (240 k-points, light settings) to 48 s (60 k-points, spin-polarised) on 4 vCPUs, summing to 84 s.", "r²SCAN single point, 9 runs: from 9 s (13 atoms, 240 k-points, spin-polarised, light settings) to 90 s (26 atoms, 120 k-points, spin-polarised, light settings) on 16 vCPUs, summing to 4.4 min.", "r²SCAN relaxation (13 atoms, 240 k-points, 5 steps): 14 s on 16 vCPUs (AMD EPYC).", "r²SCAN single point with band energies (13 atoms, 324 k-points, bands at 414 k-points): 35 s on 16 vCPUs (AMD EPYC).", "Together these used 90 vCPU-minutes."]}}